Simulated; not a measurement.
{"title": "HF breaking the last Si–O back bond of (*O)SiF₃, with a second HF as the proton's relay, on α-cristobalite SiO₂(101) with 4.9 F per nm² (after 2 HF)", "sort": "cleavage of the last back bond", "process": "chemical etching, by neutral molecules or atoms in a vacuum, with no ions, light or solvent", "equation": "(*O)SiF₃ + HF(g) + HF(g) → *OH + HF(g) + SiF₄(g)", "notation": "A star marks an atom that is bound to the rest of the solid, a dot a dangling bond, and (g) one molecule or atom in the gas.", "surface": "α-cristobalite SiO₂(101) with 4.9 F per nm². The surface had already been through (*O)₃SiF + HF(g) → (*O)₂SiF₂ + *OH. Then came (*O)₂SiF₂ + HF(g) → (*O)SiF₃ + *OH. Each earlier step gave the lowest such product that a search found, whatever its barrier.", "molecules": ["HF, hydrogen fluoride"], "series": [{"series": "A molecule breaks one of a surface atom's bonds (the etchant: HF; the surface: α-cristobalite SiO₂(101) with 4.9 F per nm²; the site: 1; the bond: to *O (a back bond); the atom's end groups: F₃; the atom's bonds to the solid: 1; the earlier steps: 2 × HF)", "what_changes": "the proton's relay", "here": "HF"}, {"series": "A molecule breaks one of a surface atom's bonds (the etchant: HF; the proton's relay: HF; the atom's end groups: F₃; the atom's bonds to the solid: 1; the earlier steps: 2 × HF; the kind of bond: one to the solid)", "what_changes": "the surface and its site", "here": "α-cristobalite SiO₂(101) with 4.9 F per nm²; site 1; (*O)SiF₃; bond to *O (a back bond)"}, {"series": "A molecule breaks one of a surface atom's bonds (the etchant: HF; the proton's relay: HF; the surface: α-cristobalite SiO₂(101) with 4.9 F per nm²; the site: 1; the atom's end groups at first: F; the kind of bond: one to the solid; the earlier steps' gas: HF)", "what_changes": "the number of earlier steps on that atom", "here": "2, (*O)SiF₃, bond to *O (a back bond)"}], "method": {"slab": "The slab was cut from the bulk crystal, with two sheets of tetrahedra. Its lowest layers are held at the bulk's places, and their cut bonds are capped with H. Its top was annealed with the learned potential PET-MAD-S 1.6, and r²SCAN+rVV10 then chose among several forms. For this record DFT relaxed all but the 40 held atoms of the slab's 108 (Si₃₂H₁₀O₅₆F₁₀), in a periodic cell of 12.86 by 12.86 Å at 99° (1.63 nm²) that is 25 Å high. The cell's sides and the held atoms' places were set beforehand, with our DFT code, another plane-wave PAW code.", "dft": "Plane-wave PAW DFT in VASP 6.6.1, with a cutoff of 500 eV, the Γ point alone, Gaussian smearing of 0.01 eV and a dipole correction. Each gas is one molecule in a box, at the same cutoff. The PAW datasets are VASP's F_GW_new, H_GW, O_GW_new and Si, whose projectors are applied in real space on slabs. Structures were converged on r²SCAN+rVV10's own forces, to 0.03 eV/Å unless a doubt says otherwise, by our optimiser, in which a learned potential only chooses the next point. Each energy is then a single point from a fresh start, with its total moment held at a whole number. Where a closed shell on a slab had orbitals that polarise easily, or a narrow gap, a start with opposed moments was tried too, and a triplet if that won, if the gap was narrow or, in r²SCAN+rVV10, if one atom had filled and empty levels close together. A molecule with a small gap was tried at other total moments. Other methods began from r²SCAN+rVV10's moments, and on a slab kept an open shell's total. The lowest state is given, and that search can miss a lower one. The values in HSE06-D3(BJ), rev-vdW-DF2 and RPBE are such single points on r²SCAN+rVV10's structures, and not those methods' own minima or saddles. RPBE has no dispersion term, so can put a state that dispersion binds, as it does a large adsorbed molecule, far too high. Short launches in RPBE start each run, seed its spins, and print the charges of r²SCAN+rVV10's orbitals, which they then hold still. Their energies and forces, of which VASP can warn, aren't used. HSE06's exact exchange is on VASP's coarser grid (PRECFOCK = Fast), which by an estimate puts about 1% of such cases off by 0.02 to 0.05 eV, or over 10% of a small value.", "search": "Paths were searched with the potential PET-MAD (PET-MAD-S 1.6, learned from r²SCAN without spin), with D3(BJ) added. From 1 choice of reacting atoms it relaxed 179 poses with the bonds half made, tried to climb from 26 of them to saddles, and drove the bonds from 16 other starts, and found 37 paths, repeats included. 8 of the lowest paths were then tried in DFT. Each saddle has a negative curvature in DFT, and was followed down on both sides. A lower path, or another reaction altogether, may exist. Any barrier between the gas and the path's start wasn't searched for in DFT. Beside those counts, a second search from 40 new starts, with another learned potential, offered DFT two further paths. The lowest product was also sought by a second search, from new starts. Adsorbed forms were then sought again, by 236 relaxations on PET-MAD, this time also keeping those in which a proton passes to a base. DFT relaxed none of the new forms. ", "zero_point_terms": "They are harmonic, from the vibrations of 12 atoms at and around the reacting bonds, with all the others held. DFT's are from central differences of 0.03 Å, which soften the turning of an X–H, so that a free H₂'s or HF's reads up to about 200i cm⁻¹. "}, "known_errors": ["Where 17 saddles from the same search were set against experiments, mostly for small molecules on silicon and metals, r²SCAN+rVV10's energy from the gas was off by 0.38 eV on average (70% of their mean size), and too low in 16. Against seven measured activation energies of eliminations from silanes, halodisilanes and germanes in the gas, r²SCAN+rVV10 with zero-point terms was off by 0.18 eV on average (8%), and missed our mark on the changes between like reactions (0.28 eV off, or about 100% of their mean size). On those molecules ωB97M-V (7%) and CCSD(T) (5%) met our marks. The highest step of one atom's removal didn't predict the measured activation energies of eight whole etches of Si and SiO₂, and missed our mark. Three of those, all by halogens or their atoms, had a stage for which no path to a stable product was found, and the other five were off by 0.8 eV on average (about 80%). These checks, and any counts of repeated searches, are from calculations in our DFT code, another code. The quickest 26 of 28 steps that were searched afresh in both codes had the same sort of outcome, though in one a search found only a part of the path. Their r²SCAN+rVV10 barriers and other energies differed by a mean 0.018 eV (under 2%), and by at most 0.05 eV but for two reaction energies (0.13 and 0.28 eV), whose searches probably found different products. The other 2 weren't compared.", "In a random 44 steps with a whole barrier, a harder search from another seed moved that by a mean 0.04 eV (3%), and lowered no highest saddle by over 0.05 eV, but in two it found only a barrier 0.3 or 0.5 eV (5 or 48%) higher. Of eight with a partial or stray path, it lowered one by 1.05 eV (75% of those barriers' mean). Of 11 with no barrier, it gave a saddle in one. ", "Energies are electronic ones, extrapolated to no smearing, with no zero-point, thermal or entropy terms and no spin–orbit coupling. They hold for this slab and coverage, and the slab's size wasn't varied for this case.", "A lower adsorbed form may still lie nearby. ", "A surface that earlier steps prepared may not be in its lowest form. "], "reacting_bonds": {"mechanism_searched": "The reacting Si atom gains F, and the O atom from which it parts gains H. The proton goes by way of a second HF, which takes it and gives up one of its own.", "site_and_mechanism": "by a relay", "bonds_to_form": ["Si81–F109", "F111–H110", "O85–H112"], "bonds_to_break": ["F109–H110", "F111–H112", "Si81–O85"]}, "outcome": "One saddle was found on the path. On the way other bonds change, and later change back (in the saddle, O78–H112 formed). A proton is held on the way by the surface's own O, so the surface helps this path as a base or a relay would. The relay gives its proton to a neighbouring silanol, which delivers it at the saddle. ", "values": [{"quantity": "barrier", "definition": "The energy of the saddle less that of the adsorbed complex. The path itself starts 0.32 eV above the latter, and no barrier between those two was calculated.", "eV": {"r²SCAN+rVV10": 1.02, "HSE06-D3(BJ)": 1.05, "rev-vdW-DF2": 1.03, "RPBE": 1.25}, "agreement": "The slab's 3 methods with dispersion span 0.03 eV, or 3% of r²SCAN+rVV10's value.", "zero_point_term_to_add_eV": {"r²SCAN+rVV10": -0.11}}, {"quantity": "saddle's energy from the gas", "definition": "The energy of the saddle less that of the reactants apart. It's negative where the saddle lies below the gas's level.", "eV": {"r²SCAN+rVV10": -0.06, "HSE06-D3(BJ)": 0.21, "rev-vdW-DF2": 0.14, "RPBE": 1.13}, "agreement": "The slab's 3 methods with dispersion disagree on the sign, and span 0.27 eV. RPBE, without dispersion, has the opposite sign to r²SCAN+rVV10.", "zero_point_term_to_add_eV": {"r²SCAN+rVV10": 0.08}}, {"quantity": "reverse barrier", "definition": "The energy of the saddle less that of the path's end.", "eV": {"r²SCAN+rVV10": 0.78, "HSE06-D3(BJ)": 0.84, "rev-vdW-DF2": 0.81, "RPBE": 1.44}, "agreement": "The slab's 3 methods with dispersion span 0.06 eV, or 8% of r²SCAN+rVV10's value.", "zero_point_term_to_add_eV": {"r²SCAN+rVV10": -0.08}}, {"quantity": "adsorption energy", "definition": "The energy of the adsorbed complex less that of the reactants apart. It's negative where the gas binds, before it reacts. Only places near the reacting sites were searched.", "eV": {"r²SCAN+rVV10": -1.08, "HSE06-D3(BJ)": -0.83, "rev-vdW-DF2": -0.89, "RPBE": -0.11}, "agreement": "The slab's 3 methods with dispersion agree on the sign, and span 0.25 eV, or 23% of r²SCAN+rVV10's value. RPBE, without dispersion, has the same sign as r²SCAN+rVV10.", "zero_point_term_to_add_eV": {"r²SCAN+rVV10": 0.19}}, {"quantity": "reaction energy", "definition": "The energy of the products apart less that of the reactants apart. It's negative where the step releases energy. The surface after was relaxed from this path's end, and may not be in its lowest form.", "eV": {"r²SCAN+rVV10": -0.08, "HSE06-D3(BJ)": -0.02, "rev-vdW-DF2": -0.13, "RPBE": -0.47}, "agreement": "The slab's 3 methods with dispersion agree on the sign, and span 0.11 eV. RPBE, without dispersion, has the same sign as r²SCAN+rVV10.", "zero_point_term_to_add_eV": {"r²SCAN+rVV10": 0.08}}, {"quantity": "reaction energy to the lowest product found", "definition": "The same equation's energy, to the lowest product of a separate search over sites and conformers, which a learned potential proposed and DFT relaxed. No path to that product is given. This case's series take this value. Its route or site: by a relay. In it O85 is bonded to H112 and Si61; H112 is bonded to O85.", "eV": {"r²SCAN+rVV10": -0.18, "HSE06-D3(BJ)": -0.16, "rev-vdW-DF2": -0.19, "RPBE": -0.54}, "agreement": "The slab's 3 methods with dispersion agree on the sign, and span 0.03 eV, or 17% of r²SCAN+rVV10's value. RPBE, without dispersion, has the same sign as r²SCAN+rVV10."}, {"quantity": "reaction energy before anything leaves", "definition": "The energy of the path's end less that of the reactants apart.", "eV": {"r²SCAN+rVV10": -0.85, "HSE06-D3(BJ)": -0.62, "rev-vdW-DF2": -0.67, "RPBE": -0.31}, "agreement": "The slab's 3 methods with dispersion agree on the sign, and span 0.23 eV, or 27% of r²SCAN+rVV10's value. RPBE, without dispersion, has the same sign as r²SCAN+rVV10.", "zero_point_term_to_add_eV": {"r²SCAN+rVV10": 0.16}}, {"quantity": "desorption energy of what leaves", "definition": "The energy of the products apart less that of the path's end. It includes the surface's relaxation afterwards, and no barrier to it was searched for.", "eV": {"r²SCAN+rVV10": 0.77, "HSE06-D3(BJ)": 0.6, "rev-vdW-DF2": 0.54, "RPBE": -0.16}, "agreement": "The slab's 3 methods with dispersion agree on the sign, and span 0.23 eV, or 30% of r²SCAN+rVV10's value. RPBE, without dispersion, has the opposite sign to r²SCAN+rVV10.", "zero_point_term_to_add_eV": {"r²SCAN+rVV10": -0.08}}], "rate_constants": {"about": "log₁₀ of rates in s⁻¹ over one saddle at one site, by harmonic transition-state theory. Each takes its method's energies, and r²SCAN+rVV10's quantum vibrations of the atoms that the zero-point terms cover, with those under 50 cm⁻¹ raised to that. The spread is that of the methods with dispersion. It isn't the whole error, since tunnelling, other paths, anharmonic motion and the other atoms' entropy are left out. None is given where a barrier is too low for the theory, or from a molecule that the method binds by under 3kT. They haven't been checked against measurements, and aren't rates of growth or etching.", "tables": [{"of": "From the adsorbed complex over the saddle. The molecule can desorb instead, so this doesn't rank gases by how readily they react.", "rates": [{"celsius": 25, "log10_per_second": {"r²SCAN+rVV10": -3.2, "HSE06-D3(BJ)": -3.6, "rev-vdW-DF2": -3.3, "RPBE": null}, "spread_in_decades": 0.4}, {"celsius": 250, "log10_per_second": {"r²SCAN+rVV10": 3.4, "HSE06-D3(BJ)": 3.2, "rev-vdW-DF2": 3.4, "RPBE": null}, "spread_in_decades": 0.2}, {"celsius": 600, "log10_per_second": {"r²SCAN+rVV10": 6.9, "HSE06-D3(BJ)": 6.8, "rev-vdW-DF2": 6.9, "RPBE": null}, "spread_in_decades": 0.1}]}, {"of": "Backwards from the path's end over the saddle. The molecule can desorb instead, so this doesn't rank gases by how readily they react.", "rates": [{"celsius": 25, "log10_per_second": {"r²SCAN+rVV10": -0.8, "HSE06-D3(BJ)": -1.7, "rev-vdW-DF2": -1.2, "RPBE": null}, "spread_in_decades": 0.9}, {"celsius": 250, "log10_per_second": {"r²SCAN+rVV10": 3.9, "HSE06-D3(BJ)": 3.4, "rev-vdW-DF2": 3.7, "RPBE": null}, "spread_in_decades": 0.5}, {"celsius": 600, "log10_per_second": {"r²SCAN+rVV10": 6.3, "HSE06-D3(BJ)": 6.0, "rev-vdW-DF2": 6.2, "RPBE": null}, "spread_in_decades": 0.3}]}]}, "notes": ["Where two minima follow each other on the path, the saddle between them wasn't located. They can differ in conformation or in bonding.", "No saddle was located between intermediate 1 and the path's end. But a chain of 18 DFT points joins them, in steps of at most 0.45 Å for an atom and 0.15 Å for a bond, and in r²SCAN+rVV10 its top lies at -0.17 eV, against -0.06 eV for the saddle."], "states": {"about": "All of these are r²SCAN+rVV10's, unless a key names another method. An atom's number is its place in the cell, and a bonded neighbour is any atom within about 1.3 times the sum of the covalent radii, which at a saddle can be a mere contact. Energies count from the surface before the step, with any arriving gas far away. An imaginary wavenumber is from DFT's curvature along a direction that the optimiser's model gave, so its size is roughly a lower limit. Stiff vibrations are the harmonic ones above 1300 cm⁻¹, of the atoms around the reacting bonds alone. A slab's gap and edges are those of the whole thin slab at its k-points, surface states and underside included, so they aren't the material's own. Where a molecule has no bound empty level, its LUMO is a state of its box. The dipole is the whole cell's, and is positive where its positive end is on top. Bader's charges are from VASP's smooth valence density, in basins that critic2 found, and in tests lay up to 0.23 e from those of our DFT code (about 6% of Si's, and 10% of H's). ", "in_order": [{"state": "the surface before the step", "is": "a minimum", "lengths_Å": {"Si81–O85": 1.6}, "stiff_vibrations_per_cm": [3734], "bonded_neighbours_Å": {"Si81": "F107 1.56, F101 1.57, F105 1.57, O85 1.60", "O85": "Si81 1.60, Si61 1.62"}, "bader_charges_e": {"Si81": 3.28, "O85": -1.62}, "gap_eV": {"r²SCAN+rVV10": 6.9, "HSE06-D3(BJ)": 8.1}, "band_edges_from_the_vacuum_eV": {"r²SCAN+rVV10": {"highest_filled": -9.17, "lowest_empty": -2.26}, "HSE06-D3(BJ)": {"highest_filled": -10.12, "lowest_empty": -2.02}}, "dipole_e_Å": -0.98, "angles_deg": {"Si81–O85–Si61": 142}}, {"state": "the first arriving gas", "is": "a molecule of HF", "lengths_Å": {"F109–H110": 0.92}, "stiff_vibrations_per_cm": [4055], "bonded_neighbours_Å": {"F109": "H110 0.92", "H110": "F109 0.92"}, "bader_charges_e": {"F109": -0.77, "H110": 0.77}, "homo_lumo_gap_eV": {"r²SCAN+rVV10": 9.72, "HSE06-D3(BJ)": 10.73}}, {"state": "the second arriving gas", "is": "a molecule of HF", "lengths_Å": {"F111–H112": 0.92}, "stiff_vibrations_per_cm": [4055], "bonded_neighbours_Å": {"F111": "H112 0.92", "H112": "F111 0.92"}, "bader_charges_e": {"F111": -0.77, "H112": 0.77}, "homo_lumo_gap_eV": {"r²SCAN+rVV10": 9.72, "HSE06-D3(BJ)": 10.73}}, {"state": "the adsorbed complex", "is": "a minimum off the path, the lowest that was found with the gas whole, which may lie at another site", "energy_eV": -1.08, "lengths_Å": {"F111–H110": 1.58, "F109–H110": 0.96, "F111–H112": 0.98, "H112–O78": 1.5, "F109–H106": 1.68}, "stiff_vibrations_per_cm": [2923, 3365, 3431], "bonded_neighbours_Å": {"O78": "H108 0.98, Si54 1.64", "H106": "O57 0.98", "F109": "H110 0.96", "H110": "F109 0.96", "F111": "H112 0.98", "H112": "F111 0.98"}, "bader_charges_e": {"O78": -1.48, "H106": 0.7, "F109": -0.79, "H110": 0.79, "F111": -0.81, "H112": 0.78, "sum over the atoms from the gas": -0.04}, "gap_eV": {"r²SCAN+rVV10": 7.06, "HSE06-D3(BJ)": 8.23}, "dipole_e_Å": -1.11}, {"state": "the path's start", "is": "a minimum", "energy_eV": -0.76, "lengths_Å": {"Si81–F109": 3.27, "F111–H110": 1.72, "O85–H112": 2.67, "F109–H110": 0.94, "F111–H112": 0.96, "Si81–O85": 1.61}}, {"state": "the saddle", "is": "a saddle", "energy_eV": -0.06, "lengths_Å": {"Si81–F109": 1.69, "F111–H110": 0.94, "O85–H112": 1.32, "F109–H110": 1.61, "F111–H112": 3.06, "Si81–O85": 1.75}, "angles_deg": {"H110–F109–Si81": 107, "O85–Si81–F109": 86, "F109–H110–F111": 160, "H112–F111–H110": 59, "F111–H112–O85": 78, "Si81–O85–H112": 113}, "imaginary_wavenumber_per_cm": 431, "stiff_vibrations_per_cm": [1450, 1742, 2361, 3557], "bonded_neighbours_Å": {"Si81": "F107 1.59, F105 1.63, F101 1.64, F109 1.69, O85 1.75", "O85": "Si61 1.64, Si81 1.75", "F109": "Si81 1.69", "H110": "F111 0.94", "F111": "H110 0.94", "H112": "O78 1.13"}, "bader_charges_e": {"Si81": 3.3, "O85": -1.56, "F109": -0.84, "H110": 0.78, "F111": -0.81, "H112": 0.7}, "gap_eV": {"r²SCAN+rVV10": 6.98, "HSE06-D3(BJ)": 8.2}, "dipole_e_Å": -1.5, "other_bonds_since_the_reactants": "O78–H112 formed"}, {"state": "intermediate 1", "is": "a minimum", "energy_eV": -0.19, "lengths_Å": {"Si81–F109": 1.67, "F111–H110": 0.94, "O85–H112": 1.02, "F109–H110": 1.65, "F111–H112": 2.65, "Si81–O85": 1.85}}, {"state": "the path's end", "is": "a minimum", "energy_eV": -0.85, "lengths_Å": {"Si81–F109": 1.57, "F111–H110": 0.93, "O85–H112": 0.97, "F109–H110": 2.03, "F111–H112": 1.84, "Si81–O85": 2.97}, "stiff_vibrations_per_cm": [3580, 3617, 3930], "bonded_neighbours_Å": {"Si81": "F101 1.56, F107 1.56, F105 1.57, F109 1.57", "O85": "H112 0.97, Si61 1.62", "F109": "Si81 1.57", "H110": "F111 0.93", "F111": "H110 0.93", "H112": "O85 0.97"}, "bader_charges_e": {"Si81": 3.29, "O85": -1.49, "F109": -0.83, "H110": 0.77, "F111": -0.76, "H112": 0.69}, "gap_eV": {"r²SCAN+rVV10": 6.85, "HSE06-D3(BJ)": 7.99}, "dipole_e_Å": -0.55}, {"state": "the surface after the step", "is": "a minimum", "lengths_Å": {"O85–H112": 0.97}, "stiff_vibrations_per_cm": [3412, 3696], "bonded_neighbours_Å": {"O85": "H112 0.97, Si61 1.61", "H112": "O85 0.97"}, "bader_charges_e": {"O85": -1.48, "H112": 0.69}, "gap_eV": {"r²SCAN+rVV10": 6.78, "HSE06-D3(BJ)": 8.0}, "band_edges_from_the_vacuum_eV": {"r²SCAN+rVV10": {"highest_filled": -9.1, "lowest_empty": -2.32}, "HSE06-D3(BJ)": {"highest_filled": -10.08, "lowest_empty": -2.07}}, "dipole_e_Å": -1.02}, {"state": "the first leaving gas", "is": "a molecule of HF", "lengths_Å": {"F111–H110": 0.92}, "stiff_vibrations_per_cm": [4050], "bonded_neighbours_Å": {"H110": "F111 0.92", "F111": "H110 0.92"}, "bader_charges_e": {"H110": 0.75, "F111": -0.75}, "homo_lumo_gap_eV": {"r²SCAN+rVV10": 9.72, "HSE06-D3(BJ)": 10.73}}, {"state": "the second leaving gas", "is": "a molecule of SiF₄", "lengths_Å": {"Si81–F109": 1.56}, "bonded_neighbours_Å": {"Si81": "F107 1.56, F105 1.56, F101 1.56, F109 1.56", "F109": "Si81 1.56"}, "bader_charges_e": {"Si81": 3.3, "F109": -0.82}, "homo_lumo_gap_eV": {"r²SCAN+rVV10": 10.5, "HSE06-D3(BJ)": 11.51}}]}, "structures": {"about": "Positions in Å of the reacting groups and the atoms that hold them, with the vacuum along +z. The minima and saddles are r²SCAN+rVV10's. The slab is periodic in its plane, so two bonded atoms may be printed a cell apart.", "the path's start": "Si61 7.63 13.89 11.76; O78 4.10 13.18 12.27; Si81 7.28 12.28 14.28; O85 6.91 12.95 12.86; F101 8.77 11.80 14.27; F105 6.36 11.03 14.50; F107 7.11 13.28 15.46; F109 4.20 12.59 15.37; H110 4.44 13.48 15.21; F111 4.96 14.70 14.11; H112 4.61 14.19 13.37", "the saddle": "Si61 7.57 13.92 11.78; O78 4.35 12.63 12.07; Si81 6.82 12.49 14.42; O85 6.56 13.15 12.82; F101 8.34 12.04 14.00; F105 6.33 10.93 14.51; F107 7.33 13.37 15.64; F109 5.23 12.95 14.74; H110 5.18 14.56 14.71; F111 5.30 15.45 14.40; H112 5.30 13.10 12.44", "the path's end": "Si61 7.52 13.95 11.81; O78 3.92 13.13 12.35; Si81 7.21 11.68 15.42; O85 6.63 13.20 12.93; F101 8.52 11.69 14.57; F105 6.02 11.00 14.68; F107 7.47 10.90 16.75; F109 6.81 13.15 15.82; H110 5.76 14.79 15.24; F111 5.26 15.01 14.48; H112 5.92 13.75 13.32"}, "run_times": ["search for the lowest product with the learned potential PET-MAD and D3(BJ), 4 runs (106 to 112 atoms): 309 to 512 s each on 16 vCPUs (AMD EPYC).", "relaxations with the learned potential PET-MAD and D3(BJ) (108 atoms): 595 s on 8 vCPUs (AMD EPYC).", "search for the step's paths with the learned potential PET-MAD and D3(BJ) (112 atoms): 3,562 s on 16 vCPUs (AMD EPYC).", "starts for a second search with the learned potential PET-MAD and D3(BJ) (112 atoms): 719 s on 8 vCPUs (AMD EPYC).", "searches for saddles and their ends with a learned potential, and not DFT (112 atoms): 46 s on one shared H100.", "single points on a second search's paths with the learned potential PET-MAD and D3(BJ) (112 atoms): 231 s on 4 vCPUs (AMD EPYC).", "first guesses at the step's saddles with the learned potential PET-MAD and D3(BJ) (110 atoms): 284 s on 16 vCPUs (Intel Xeon).", "relaxations with a learned potential, and not DFT (105 atoms): 13 s on one shared H100.", "checks of the proposed structures with the learned potential PET-MAD and D3(BJ) (110 atoms): 33 s on 8 vCPUs (AMD EPYC).", "search for adsorbed complexes with the learned potential PET-MAD and D3(BJ), 2 runs (112 atoms): 509 to 751 s each on 16 vCPUs (AMD EPYC, Intel Xeon).", "single points of a molecule or a capped cluster in HSE06-D3(BJ), ωB97M-V, r²SCAN+rVV10, in a triple-zeta basis, in PySCF, 3 runs (2 to 15 atoms): 10 to 111 s each on 8 vCPUs (AMD EPYC, Intel Xeon).", "CCSD(T) of a molecule or a capped cluster in a triple-zeta basis, with MP2 in a quadruple-zeta one, in PySCF (15 atoms): 322 s on 16 vCPUs (AMD EPYC).", "CCSD(T) of a molecule or a capped cluster in a triple-zeta basis, with MP2 in a quadruple-zeta one, in PySCF, 2 runs (2 to 5 atoms): 10 to 35 s each on 8 vCPUs (AMD EPYC, Intel Xeon)."]}